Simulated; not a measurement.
{"title": "the dangling bond of (*Si)₂(*SiF)Si• taking F from HF, on Si(100)-(2×1), with one F on each dimer atom", "sort": "a dangling bond's halogenation", "process": "chemical etching, by neutral molecules or atoms in a vacuum, with no ions, light or solvent", "equation": "(*Si)₂(*SiF)Si• + HF(g) → (*Si)₂(*SiF)SiF + H(g)", "notation": "A star marks an atom that is bound to the rest of the solid, a dot a dangling bond, and (g) one molecule or atom in the gas.", "surface": "Si(100)-(2×1), with one F on each dimer atom. On the reacting Si atom, F was taken off, which leaves a dangling bond.", "molecules": ["HF, hydrogen fluoride"], "series": [{"series": "A dangling bond takes a halogen from a molecule (the surface: Si(100)-(2×1), with one F on each dimer atom; the site: 1; the atom's end groups: none; the atom's bonds to the solid: 3)", "what_changes": "the etchant", "here": "HF"}, {"series": "A dangling bond takes a halogen from a molecule (the etchant: HF; the atom's end groups: none; the atom's bonds to the solid: 3)", "what_changes": "the surface and its site", "here": "Si(100)-(2×1), with one F on each dimer atom; site 1; (*Si)₂(*SiF)Si"}, {"series": "A dangling bond takes a halogen from a molecule (the etchant: HX; the surface: Si(100)-(2×1), with one X on each dimer atom; the site: 1; the atom's end groups: none; the atom's bonds to the solid: 3)", "what_changes": "the halogen X", "here": "F"}], "method": {"slab": "The slab was cut from the bulk crystal, with 7 atomic layers and an H-capped back. The lowest 2 layers and their H are held. For this record DFT relaxed all but the 32 held atoms of the slab's 79 (Si₅₆H₁₆F₇), in a periodic cell of 10.87 by 10.87 Å at 90° (1.18 nm²) that is 22.5 Å high.", "dft": "Plane-wave PAW DFT, with a cutoff of 570 eV (around which the plane waves fade out), a 2×2 mesh of k-points shifted from Γ by 0.5 and 0.5 of a step, Gaussian smearing of 0.01 eV and a dipole correction. Each gas is one molecule in a box, at the same cutoff. Structures were converged on r²SCAN+rVV10's own forces, to 0.03 eV/Å unless a doubt says otherwise, by our optimiser, in which a learned potential only chooses the next point. Each energy is then a single point with a search for lower electronic states, magnetic ones included. The values in HSE06-D3(BJ), rev-vdW-DF2 and RPBE are such single points on r²SCAN+rVV10's structures, and not those methods' own minima or saddles. RPBE has no dispersion term, so can put a state that dispersion binds, as it does a large adsorbed molecule, far too high.", "search": "Paths were searched with the potential PET-MAD (PET-MAD-S 1.6, learned from r²SCAN without spin), with D3(BJ) added. From 1 choice of reacting atoms it relaxed 240 poses with the bonds half made, tried to climb from 16 of them to saddles, and drove the bonds from 78 other starts, and found 0 paths. A path, or another reaction altogether, may exist. Beside those counts, a second search from 25 new starts, with another learned potential, offered DFT no further path. The lowest product was also sought by a second search, from new starts.", "zero_point_terms": "They are harmonic, from the vibrations of 6 atoms at and around the reacting bonds, with all the others held."}, "known_errors": ["For five abstractions of H from silanes and germane by H or Br atoms in the gas, whose measured activation energies are 0.03 to 0.22 eV, r²SCAN+rVV10 and HSE06-D3(BJ) gave no barrier, and CCSD(T) on r²SCAN+rVV10's paths was 67% too low, so all missed our mark.", "In a random 44 steps with a whole barrier, a harder search from another seed moved that by a mean 0.04 eV (3%), and lowered no highest saddle by over 0.05 eV, but in two it found only a barrier 0.3 or 0.5 eV (5 or 48%) higher. Of eight with a partial or stray path, it lowered one by 1.05 eV (75% of those barriers' mean). Of 11 with no barrier, it gave a saddle in one. ", "Energies are electronic ones, extrapolated to no smearing, with no zero-point, thermal or entropy terms and no spin–orbit coupling. They hold for this slab and coverage, and the slab's size wasn't varied for this case."], "doubts": ["Semilocal DFT spreads an unpaired electron too widely, which usually lowers a radical's barriers, and can remove them."], "reacting_bonds": {"mechanism_searched": "The reacting Si atom takes F from the molecule, whose rest leaves as a radical. Its taking H instead wasn't searched, and may be easier.", "where_the_product's_search_began": "directly", "bonds_to_form": ["Si49–F80"], "bonds_to_break": ["F80–H81"]}, "outcome": "No path for this step was found, so the barrier is unknown. The search ended thus: “The search with the potential found no path.” The product is the lowest that a separate search with the potential found, relaxed by DFT.", "values": [{"quantity": "barrier", "definition": "No path was found.", "eV": null}, {"quantity": "reaction energy", "definition": "The energy of the products apart less that of the reactants apart. It's negative where the step releases energy.", "eV": {"r²SCAN+rVV10": 0.24, "HSE06-D3(BJ)": 0.35, "rev-vdW-DF2": 0.4, "RPBE": 0.48}, "agreement": "The slab's 3 methods with dispersion agree on the sign, and span 0.16 eV, or 67% of r²SCAN+rVV10's value. RPBE, without dispersion, has the same sign as r²SCAN+rVV10.", "zero_point_term_to_add_eV": {"r²SCAN+rVV10": -0.18}}], "states": {"about": "All of these are r²SCAN+rVV10's, unless a key names another method. An atom's number is its place in the cell, and a bonded neighbour is any atom within about 1.3 times the sum of the covalent radii, which at a saddle can be a mere contact. Stiff vibrations are the harmonic ones above 1300 cm⁻¹, of the atoms around the reacting bonds alone. Bader's charges are left out where their basins were doubtful, and on a slab with covalent bonds between like atoms, where their signs can mislead. Löwdin's are on another scale, and are too positive by the electrons that their orbitals miss, as their mean shows. Atoms' moments are Hirshfeld's. A slab's gap and edges are those of the whole thin slab at its k-points, surface states and underside included, so they aren't the material's own. Those points omit Γ, so they can overstate even the slab's gap, and serve only to compare states. Where a molecule has no bound empty level, its LUMO is a state of its box. The dipole is the whole cell's, and is positive where its positive end is on top.", "in_order": [{"state": "the surface before the step", "is": "a minimum", "bonded_neighbours_Å": {"Si49": "Si41 2.34, Si48 2.34, Si52 2.40"}, "loewdin_charges_e": {"Si49": 0.04, "mean of all atoms": 0.04}, "moments_muB": {"cell": 1.0, "Si49": 0.6}, "gap_eV": {"r²SCAN+rVV10": 1.1, "HSE06-D3(BJ)": 1.44}, "band_edges_from_the_vacuum_eV": {"r²SCAN+rVV10": {"highest_filled": -6.46, "lowest_empty": -5.36}, "HSE06-D3(BJ)": {"highest_filled": -6.73, "lowest_empty": -5.3}}, "dipole_e_Å": -0.89}, {"state": "the arriving gas", "is": "a molecule of HF", "lengths_Å": {"F80–H81": 0.92}, "stiff_vibrations_per_cm": [4095], "bonded_neighbours_Å": {"F80": "H81 0.92", "H81": "F80 0.92"}, "loewdin_charges_e": {"F80": -0.46, "H81": 0.53, "mean of all atoms": 0.04}, "homo_lumo_gap_eV": {"r²SCAN+rVV10": 9.73, "HSE06-D3(BJ)": 10.74}}, {"state": "the surface after the step", "is": "a minimum", "lengths_Å": {"Si49–F80": 1.6}, "bonded_neighbours_Å": {"Si49": "F80 1.60, Si48 2.35, Si41 2.35, Si52 2.42", "F80": "Si49 1.60"}, "loewdin_charges_e": {"Si49": 0.69, "F80": -0.46, "mean of all atoms": 0.04}, "gap_eV": {"r²SCAN+rVV10": 1.42, "HSE06-D3(BJ)": 1.88}, "band_edges_from_the_vacuum_eV": {"r²SCAN+rVV10": {"highest_filled": -6.74, "lowest_empty": -5.32}, "HSE06-D3(BJ)": {"highest_filled": -7.12, "lowest_empty": -5.24}}, "dipole_e_Å": -1.01}, {"state": "the leaving gas", "is": "an atom of H", "bonded_neighbours_Å": {"H81": "none"}, "loewdin_charges_e": {"H81": 0.0, "mean of all atoms": 0.0}, "moments_muB": {"molecule": 1.0, "H81": 1.0}}]}, "structures": {"about": "Positions in Å of the reacting groups and the atoms that hold them, with the vacuum along +z. The minima and saddles are r²SCAN+rVV10's. The slab is periodic in its plane, so two bonded atoms may be printed a cell apart.", "the surface before the step": "Si41 4.13 6.74 13.73; Si48 1.41 4.02 13.73; Si49 3.23 4.92 14.89; Si52 4.93 3.23 14.93", "the surface after the step": "Si41 4.13 6.74 13.73; Si48 1.41 4.02 13.73; Si49 3.22 4.93 14.93; Si52 4.93 3.22 14.93; F80 2.83 5.32 16.43"}, "run_times": ["r²SCAN+rVV10 relaxation, with the learned potential PET-MAD choosing the steps, 4 runs (79 to 80 atoms): 65 to 163 s each on 16 vCPUs (AMD EPYC).", "r²SCAN+rVV10 single point, with a search for lower electronic states, 4 runs (79 to 80 atoms): 107 to 198 s each on 16 vCPUs (AMD EPYC, Intel Xeon).", "search for the step's paths with the learned potential PET-MAD and D3(BJ), 2 runs (81 atoms): 1,201 to 2,002 s each on 16 vCPUs (AMD EPYC).", "starts for a second search with the learned potential PET-MAD and D3(BJ), 2 runs (81 atoms): 133 to 211 s each on 8 vCPUs (AMD EPYC, Intel Xeon).", "searches for saddles and their ends with a learned potential, and not DFT, 2 runs (81 atoms): 29 to 43 s each on one shared H100.", "search for the lowest product with the learned potential PET-MAD and D3(BJ) (81 atoms): 71 s on 16 vCPUs (AMD EPYC).", "r²SCAN+rVV10 relaxation of a molecule in the DFT code, with the learned potential PET-MAD choosing the steps, 2 runs (1 to 2 atoms): 11 to 28 s each on 8 vCPUs (AMD EPYC).", "r²SCAN+rVV10 single point of a molecule in the DFT code, with a search for lower electronic states, 2 runs (1 to 2 atoms): 17 to 33 s each on 8 vCPUs (AMD EPYC).", "first guesses at the step's saddles with the learned potential PET-MAD and D3(BJ) (81 atoms): 156 s on 16 vCPUs (Intel Xeon).", "relaxations with a learned potential, and not DFT (80 atoms): 9 s on one shared H100.", "checks of the proposed structures with the learned potential PET-MAD and D3(BJ) (81 atoms): 13 s on 8 vCPUs (Intel Xeon).", "rev-vdW-DF2 single point of a molecule in the DFT code, with a search for lower electronic states, 2 runs (1 to 2 atoms): 9 to 14 s each on 8 vCPUs (AMD EPYC).", "RPBE single point of a molecule in the DFT code, with a search for lower electronic states, 2 runs (1 to 2 atoms): 6 to 9 s each on 8 vCPUs (AMD EPYC).", "HSE06-D3(BJ) single point of a molecule in the DFT code, with a search for lower electronic states, 2 runs (1 to 2 atoms): 10 to 12 s each on 8 vCPUs (AMD EPYC).", "rev-vdW-DF2 single point, with a search for lower electronic states, 2 runs (79 to 80 atoms): 40 to 57 s each on 16 vCPUs (AMD EPYC).", "RPBE single point, with a search for lower electronic states, 2 runs (79 to 80 atoms): 43 to 50 s each on 16 vCPUs (AMD EPYC).", "HSE06-D3(BJ) single point, with a search for lower electronic states, 2 runs (79 to 80 atoms): 13 to 15 s each on one H200.", "r²SCAN+rVV10 force constants by finite differences in the DFT code, 2 runs (79 to 80 atoms): 200 to 1,102 s each on 16 vCPUs (AMD EPYC, Intel Xeon).", "r²SCAN+rVV10 force constants by finite differences in the DFT code, 2 runs (1 to 2 atoms): 25 to 32 s each on 8 vCPUs (AMD EPYC)."]}